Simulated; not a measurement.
{"formula": "Ba4Nb2TeO12", "space_group": "R3m", "property": "point defect", "of": {"defect": "Fe on Nb's site", "site": ["Nb", "3a", 0, 0, 0.2854]}, "method": {"name": "DD-RSH-CAM supercell at one k-point, with the atoms held where r²SCAN left them after a search in PBEsol, and corrected for its size", "program": "VASP 6.6.1, with our DFT code for the band gap and the permittivities, and pydefect 0.10.1 for the correction", "known_error": "Only four levels of V to Ni in semiconductors were checked, which were 0.5 eV from measured ones on average and up to 1.2."}, "notes": ["VASP then ran DD-RSH-CAM on five of the defect's structures and on the perfect cell, with the atoms held. Those are the states that were stable in r²SCAN or might become so, with any other spin that lay lowest in PBEsol but that neither of the two could hold, and the hybrid hasn't tested any other charge. The valence-band top is the perfect cell's highest level, moved by r²SCAN's step from its k-point to the true top, and the gap of 5.7 eV is DD-RSH-CAM's by our DFT code. These values leave out spin–orbit coupling, which narrows the ground state's gap by 0.02 eV. DD-RSH-CAM's share of exact exchange falls from 100% at short range to 23% at long range, which is the inverse of the crystal's electronic permittivity, and is half way between at 0.3 Å. Where a band edge is made of d levels whose shell isn't full, DD-RSH-CAM's gap can be far too wide: by 1 to 3 eV in the monoxides from MnO to NiO (Liu et al., 2020, J. Phys.: Condens. Matter 32, 015502). In our tests it is 0.7 eV too wide in TiO₂, whose shell is empty, and in LiCoO₂, whose cobalt has no moment, it is 6.5 eV where HSE06 gives 4.2.", "Where Fe has a partly filled d or f shell, its levels are less sure, since its structures and spins come from semilocal functionals, and a hybrid too can misplace such a shell.", "Only the nearest neighbours are listed, so longer bonds may be left out.", "The remaining notes are on the crystal's structure and ground state.", "In a wide-gap oxide of Ti, V, Nb, Ta, Mo or W, the gap in r²SCAN is typically 0 to 15% below the measured edge of absorption, by our tests."], "caution": "Some of these results are doubtful; see the notes after them.", "structure": {"cell": {"a": 5.793, "c": 28.393}, "sites": [["Ba", "3a", 0, 0, 0], ["Ba", "3a", 0, 0, 0.1478], ["Ba", "3a", 0, 0, 0.4228], ["Ba", "3a", 0, 0, 0.576], ["Nb", "3a", 0, 0, 0.2854], ["Nb", "3a", 0, 0, 0.8642], ["Te", "3a", 0, 0, 0.7063], ["O", "9b", 0.161, 0.839, 0.7402], ["O", "9b", 0.1695, 0.8305, 0.5023], ["O", "9b", 0.1711, 0.8289, 0.9172], ["O", "9b", 0.1721, 0.8279, 0.3299]], "relaxed_in": "r²SCAN", "starting_structure": "a guess, made by putting other elements into another crystal's structure, and relaxing or resizing it with learned potentials"}, "values": {"host_band_gap_eV": 5.66, "stable_charges": [0, -1, -2, -4], "transition_levels": [{"charges": "0/-1", "above_valence_band_eV": 0.81, "below_conduction_band_eV": 4.85}, {"charges": "-1/-2", "above_valence_band_eV": 0.88, "below_conduction_band_eV": 4.78}, {"charges": "-2/-4", "above_valence_band_eV": 3.95, "below_conduction_band_eV": 1.71}]}, "ground_state": {"method": "r²SCAN", "program": "our DFT code", "energy_above_hull_meV_per_atom": 1, "magnetic_order": "none"}, "notes_on_the_results": {"notes": ["Charges from +1 to −4 were calculated, in a supercell of 57 atoms whose images lie 10.0 Å apart. There, at one mean-value k-point, away from Γ, VASP relaxed 32 defect structures with PBEsol, and then, with r²SCAN, the best at each charge that the defect held. A relaxation stops, often at its first step in the second functional, once it is predicted to gain under 4 meV more in the first or 8 meV in the second, and that gain is counted. One that runs out of steps may have up to 50 meV left. The size correction (after Kumagai and Oba) uses a static permittivity of 17 to 35 by axis. Of two sites it is on the one that is lowest at a charge of −3, by 1.50 eV in PBEsol. Its other charges were started only there, and on another site its levels may differ.", "As the Fermi level rises through the gap, the defect's charge goes from 0 to −1, then −2, then −4. (0/−1) lies 0.81 eV above the valence-band top and 4.85 eV below the conduction-band bottom. (−1/−2) lies 0.88 eV above the valence-band top and 4.78 eV below the conduction-band bottom. (−2/−4) lies 3.95 eV above the valence-band top and 1.71 eV below the conduction-band bottom. It takes more than one electron at once (negative U), and there the charge −3 lies 0.25 eV higher. No positive state was found to be stable in the gap.", "Counting from the valence-band top, the study from r²SCAN's energies, in HSE06's gap of 4.4 eV, has (0/−1) at 1.37 eV; (−1/−2) at 1.40 eV; (−2/−4) at 3.20 eV. That puts (0/−1) 3.06 eV, (−1/−2) 3.03 eV and (−2/−4) 1.23 eV below HSE06's conduction-band bottom.", "At a charge of −4, with five unpaired electrons and 88% of the atoms' spin on one Fe, it has 6 O at 1.89 to 2.31 Å, where Nb had 6 O at 1.90 to 2.14 Å. At a charge of −2, with five unpaired electrons and 88% of the atoms' spin on one Fe, it has 5 O at 1.90 to 2.32 Å, where Nb had 6 O at 1.90 to 2.14 Å (of which 1 O is now 2.37 Å away). At a charge of −1, with four unpaired electrons and 82% of the atoms' spin on one Fe, it has 4 O at 1.77 to 1.95 Å, where Nb had 6 O at 1.90 to 2.14 Å (of which 2 O are now 2.42 to 2.49 Å away), and lies 0.3 Å off the site. At a charge of 0, with three unpaired electrons and 74% of the atoms' spin on one Fe, it has 4 O at 1.74 to 1.95 Å, where Nb had 6 O at 1.90 to 2.14 Å (of which 2 O are now 2.34 to 2.38 Å away).", "At a charge of 0, DD-RSH-CAM leaves a force of 4.2 eV/Å, net of any in the perfect cell, on an atom, so that state might gain up to some tenths of an eV by relaxing.", "The charge −1 is stable by only 0.03 eV, which is within this method's error, so it may not be stable at all. In the study in r²SCAN, the last electron at a charge of −4 is bound hardly more deeply, if at all, than one that traps itself in the perfect crystal, which gains 1.24 eV with its self-interaction avoided. So it may belong or pass to the host, and that charge may not be stable."]}, "run_times": {"this_property": ["Our DFT code, r²SCAN DFPT permittivity and Born charges with their ground state (19 atoms, 32 k-points, further k-points of its own for the field's response): 22 s on 16 vCPUs (AMD EPYC).", "Our DFT code, RPA@r²SCAN dielectric matrix at one q-point with its ground state (19 atoms, 4 k-points, 1,147 empty bands, 150 eV screening cutoff): 20 s on 16 vCPUs (AMD EPYC).", "Our DFT code, DD-RSH-CAM single point (19 atoms, 25 k-points): 40 s on 16 vCPUs (AMD EPYC).", "Our DFT code, DD-RSH-CAM's screened stand-in single point with band energies (19 atoms, 25 k-points, bands at 3 k-points): 2.2 min on 16 vCPUs (AMD EPYC).", "Our DFT code, r²SCAN single point (19 atoms, 32 k-points): 12 s on 4 vCPUs (AMD EPYC).", "Our DFT code, HSE06 single point with band energies (19 atoms, 25 k-points, bands at 3 k-points): 44 s on 16 vCPUs (AMD EPYC).", "Our DFT code, r²SCAN single point with band energies (19 atoms, 64 k-points, bands at 4 k-points): 14 s on 4 vCPUs (AMD EPYC).", "Our DFT code, r²SCAN DFPT Γ-point phonons, permittivity and Born charges with their ground state (19 atoms, 32 k-points, further k-points of its own for the field's response): 43 s on 16 vCPUs (AMD EPYC).", "pydefect, finite-size charge corrections, 36 runs: 2 to 4 s each on 4 vCPUs, summing to 79 s.", "Its runs, timed or not, include those on the perfect crystal, and the semilocal search for the defect's structures."]}}